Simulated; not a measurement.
{"formula": "Sr2Rh2Cd", "space_group": "Immm", "property": "electric field gradients and quadrupole couplings", "method": {"name": "r²SCAN", "program": "dft", "known_error": "In our tests on 74 crystals, 83 quadrupole couplings of various elements lay typically 10% from the measured ones, and within 25% four times in five, though small ones can be far off."}, "notes": ["The gradients are for atoms at rest. Vzz is the tensor's principal value of largest size. A coupling is the size of eQVzz/h, for the isotope's tabulated quadrupole moment Q (Stone, IAEA, INDC(NDS)-0833, 2021)."], "caution": "Some of these results are doubtful; see the notes after them.", "structure": {"cell": {"a": 4.466, "b": 5.879, "c": 9.148}, "sites": [["Sr", "4i", 0, 0, 0.2966], ["Rh", "4g", 0, 0.2776, 0], ["Cd", "2b", 0, 0.5, 0.5]], "relaxed_in": "r²SCAN", "starting_structure": "a calculated one from the Alexandria database"}, "values": {"sites": {"Sr": {"Vzz_1e21_V_per_m2": -5.55, "asymmetry": 0.64, "Vzz_axis": "along c", "isotope": "87Sr", "quadrupole_coupling_size_MHz": 40.9, "highest_NQR_line_MHz": 6.59}, "Rh": {"Vzz_1e21_V_per_m2": -3.73, "asymmetry": 0.25}, "Cd": {"Vzz_1e21_V_per_m2": 16.8, "asymmetry": 0.58}}}, "ground_state": {"method": "r²SCAN", "program": "dft", "energy_above_hull_meV_per_atom": 0, "magnetic_order": "none"}, "notes_on_the_results": {"notes": ["At Rh and Cd, a coarser mesh of k-points may change the gradient by up to a quarter, or by 0.04 × 10²¹ V/m² where it is small."]}, "run_times": {"this_property": ["r²SCAN single point with electric field gradients (5 atoms, 3,456 k-points): 7 s on 16 vCPUs (AMD EPYC).", "r²SCAN single point with electric field gradients (5 atoms, 1,600 k-points): 10 s on 4 vCPUs (AMD EPYC).", "Together these used 2.5 vCPU-minutes."]}}